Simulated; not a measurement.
{"step": "Rh(CH2CHCH2)(CO)2* → Rh(CH2CHCH)(CO)2* + H*", "covered_by": "N(CH3)2*, 6 in the cell, or 3.8 a nm²", "face": "MnP-type RhSi(011)", "about": "Part of a network of reactions for the thermal atomic layer deposition of RhSi on itself. The slab was cut from the crystal at rev-vdW-DF2's lattice (a = 5.570, b = 3.107, c = 6.393 Å), and is 7.0 Å thick, with its lowest 50% of atoms held and Si outermost. In rev-vdW-DF2 it had the lowest surface energy of 38 endings of 9 low-index faces that aren't polar, each in its smallest cell, at chemical potentials midway between those of the film's equilibria with its two neighbouring solids. In rev-vdW-DF2's tests of this slab with Cl, CO and an adatom, a finer k-mesh than the energies' moved an energy of adsorption by up to 0.02 eV (1.2%), and more held layers by 0.05 eV (3.8%), where the percentages are of those energies' mean size. The film is taken to be this form of the crystal, though it may grow in another, or be amorphous.", "method": "Plane-wave PAW DFT in our DFT code. rev-vdW-DF2 made the structures and vibrations, from starts that learned potentials proposed, and r²SCAN+rVV10, optB88-vdW and RPBE are single points on those structures. optB88-vdW is close kin to rev-vdW-DF2, so their agreement shows little. RPBE has no dispersion, so it binds large fragments too weakly, to the slab and to each other. A star marks what is adsorbed. Energies are electronic, with no zero-point energy unless they say so. PET-MAD ran with D3 dispersion. The slab is Rh48Si48, with its lowest 48 atoms held, in a cell of 1.58 nm² by 25 Å, with a dipole correction. Its k-mesh is 2×2 shifted for structures and 2×2 shifted for energies, which are extrapolated from a Gaussian smearing of 0.2 eV. Each energy had a search for lower electronic states. rev-vdW-DF2's also tested for a magnet, and the other methods have spin only where it found one. In a bond or a structure the slab's atoms are marked (s) and the layer's (l), and z is from the slab's highest atom under the layer alone. Atoms count as bonded within 1.22 times the sum of their covalent radii plus 0.1 Å, and hollows of different stacking aren't told apart. Wavenumbers are with the slab held still, so by the reduced mass the stretch of a bond to one of its atoms is too low, by up to about half where that atom is much the lighter. The layer is held still too, so the stretch of a heavy atom's bond to one of its light atoms can be several times too low. The layer's copies are spectators, and whatever the equation names is added to them. Every structure has that same count, which stay whole on the slab but are arranged anew, and its energy is taken against the layer alone, as its own search arranged it, which needn't be the lowest way. What is added can squeeze the spectators into the rest of a small cell, which can cost more than on a wide face at this coverage. Only a metal atom that is added, bare or in a complex, may bond to spectators, and not if one of its ligands is their like. Any other bond to one counts as another species, and so as another step. Whether such a layer would form, or last at a process's temperature, isn't tested here. Each reactant and product is at its lowest found, in a cell of its own with the whole layer. But Rh(CH2CHCH2)(CO)2* was sought by landing the free molecule, so a lower form may lie behind a barrier. A path may pass through such a form, and the values still count from the given one.", "the_layer_alone_in_rev-vdW-DF2": {"copies_by_their_bonds": {"N to 1 Si": 6}}, "search": "The learned potential PET-MAD began 18 scans and 40 guesses with the bonds half made, tried tops in 112 further arrangements of the spectators, and refined the lowest. DFT tried 2 of its lowest paths, and a lower one may exist. Moves between sites, of the spectators too, are taken to be faster than the step.", "known_errors": ["Against 15 barriers of small molecules on Ru, Rh, Ir and NiAl, derived from measurements (three are those of functionals that match molecular beams, one of them RPBE), the mean absolute error was 0.41 eV (46% of the mean size) in rev-vdW-DF2, 0.50 (55%) in r²SCAN+rVV10, 0.35 (39%) in optB88-vdW and 0.16 (18%) in RPBE. On average rev-vdW-DF2 put the 7 from the gas 0.56 eV (77%) too low, the 5 splittings on the surface 0.29 eV (31%) too low and the 3 recombinations 0.28 eV (22%) too high. In rev-vdW-DF2, 29 differences between them of over 0.2 eV (0.87 on average) were 58% off, and 86% had the right sign. So rev-vdW-DF2 missed our pass mark (0.2 eV and 25%, with differences under 50% off and 85% right in sign). RPBE met it. Trends between faces are barely tested. No measured case had a halogen, a precursor or a large ligand, or was on Mo or a silicide.", "In all 26 whole reactions that were checked against tabulated enthalpies (of metal halides, carbonyls and RuO₄), all four methods put the way from the gaseous precursor to the film too far uphill, by a mean 1.6 to 1.9 eV a molecule (47% to 57% of the mean size). Their spread doesn't show this error, and how it's shared among the steps is unknown.", "That check is of clean faces. Among spectators only two values were checked, water's binding among O on Ru and CO's barrier to burning among O on Rh (with 0.44 of a layer, against the measured 0.5), and the mean absolute error was 0.18 eV (20% of the mean size) in rev-vdW-DF2, 0.33 (37%) in r²SCAN+rVV10, 0.18 (21%) in optB88-vdW and 0.27 (30%) in RPBE. These are too few for a pass.", "A lower arrangement may exist. A fragment that is no step's reactant has seldom had such a start.", "It found one for 1 of the 2 that had none.", "In 14 random cases with no spin in the narrower cells, VASP's r²SCAN+rVV10 gave the saddles' heights over their two ends within 0.008 eV of this program's on average (1.0% of their mean size), and 0.04 eV at worst."], "outcome": "The top is a saddle that was converged on DFT's forces, with a negative curvature along its mode. DFT relaxations from its two sides gave the structures before and after it. Those could stop at 0.05 eV/Å, so either may be a shelf and no true minimum.", "top_above_the_reactants_eV": {"covered": {"rev-vdW-DF2": 1.83, "r²SCAN+rVV10": 1.92, "optB88-vdW": 1.88, "RPBE": 1.82, "range": "0.10 eV, 5% of their mean size (0.09 eV without RPBE)"}}, "top_above_the_free_molecule_eV": {"covered": {"rev-vdW-DF2": -0.32, "r²SCAN+rVV10": -0.69, "optB88-vdW": -0.27, "RPBE": 2.79, "range": "3.48 eV, 342% of their mean size (0.42 eV without RPBE)", "signs": "differ, but only by RPBE's"}}, "entrance": "PET-MAD pressed the molecule through the layer onto the slab and lifted it off in several ways, and DFT relaxed only the highest point of the lowest one or two, with the height of its centre held and springs that keep its bonds from stretching far, which can raise it. A point whose layer then moved by over 0.8 Å is passed over, so the easiest way in may be lower. It lay 5.2 Å from the slab, and at -0.18 eV against the free molecule in rev-vdW-DF2. So no clear barrier over the gas was seen, but the potential may hide one further in. The layer moved by up to 0.7 Å in that relaxation, so a point further in may lie higher.", "rates": {"about": "By transition-state theory, at kT/h over the highest in free energy of the top and the two sides, with no tunnelling, diffusion or count of equivalent paths. Where two fragments meet, a constant is per site, and is to be multiplied by both coverages. The adsorbate's atoms vibrate harmonically on a rigid slab, with imaginary modes and those under 50 cm⁻¹ raised to that, which understates the entropy of what is loosely bound. They leave out the layer's own vibrations and the entropy of its arrangements. The products apart have no energy here, so no rise to them is counted.", "°C": [200, 300, 400], "forward": {"rev-vdW-DF2_zero_point_change_to_the_top_eV": -0.24, "rev-vdW-DF2_prefactor_over_the_top_at_300_°C_per_s": "2.3e+13", "log10_rate_constant_per_s": {"rev-vdW-DF2": [-3.7, -0.6, 1.6], "r²SCAN+rVV10": [-4.7, -1.5, 0.8], "optB88-vdW": [-4.2, -1.0, 1.2], "RPBE": [-3.6, -0.5, 1.6], "range": [1.1, 1.0, 0.8], "range_without_RPBE": [1.0, 0.9, 0.8]}}, "from_the_gas": {"about": "Of an ideal gas that is trapped at every collision, and then either leaves or takes this step, on 15 sites a nm². It assumes a free way to where the path begins, which may be a ready hole in the layer, so the real chance may be orders of magnitude lower.", "collisions_per_site_and_s_at_10_Pa": [5700.0, 5200.0, 4800.0], "log10_chance_per_collision_if_the_way_in_is_free": {"rev-vdW-DF2": [-2.4, -3.1, -3.6], "r²SCAN+rVV10": [0.0, -0.2, -0.9], "optB88-vdW": [-2.8, -3.5, -3.9], "RPBE": [-35.5, -30.5, -26.9], "range": [35.5, 30.3, 26.0], "range_without_RPBE": [2.8, 3.3, 3.0]}}}, "in_rev-vdW-DF2": {"apart": {"Rh(CH2CHCH2)(CO)2*": "Rh to 4 Rh and 2 Si; C to 1 Si; C to 1 Rh (×2)"}, "along_the_path": {"before": {"eV_against_the_top_on_the_structures_mesh": -1.83, "parting_C2–H4_Å": 1.1, "bonded": "Rh to 4 Rh and 2 Si; C to 1 Si; C to 1 Rh (×2)"}, "top": {"eV_against_the_top_on_the_structures_mesh": 0.0, "parting_C2–H4_Å": 1.44, "bonded": "Rh to 4 Rh and 2 Si; C to 1 Si; H to 1 Rh; C to 1 Rh (×2)"}, "after": {"eV_against_the_top_on_the_structures_mesh": -1.07, "parting_C2–H4_Å": 3.2, "bonded": "Rh to 4 Rh and 2 Si; C to 1 Si; H to 2 Rh; C to 2 Rh; C to 1 Rh"}}, "at_the_top": {"bonds_to_the_slab_Å": {"Rh1–Si(s)": [2.35, 2.43], "Rh1–Rh(s)": [2.69, 2.73, 2.75, 3.0], "C2–Si(s)": [1.9], "H4–Rh(s)": [1.86], "C10–Rh(s)": [2.21], "C12–Rh(s)": [2.06]}, "own_bonds_Å": {"C2–C5": 1.39, "Rh1–C7": 2.23, "C5–C7": 1.44, "Rh1–C10": 1.94, "C10–O11": 1.18, "Rh1–C12": 2.01, "C12–O13": 1.19}, "bader_charge_e": -1.4, "bader_charges_e": {"Rh1": -0.04, "C2": -0.69, "C5": -0.02, "C7": -0.13, "C10": 0.8, "O11": -1.14, "C12": 0.76, "O13": -1.14}, "work_function_eV": {"the_layer_alone": 3.89, "with_it": 4.05}, "wavenumbers_cm-1": "1202i 95 112 121 138 156 166 175 187 220 223 321 355 372 383 403 424 456 460 483 530 638 715 820 956 976 995 1073 1109 1175 1294 1396 1430 1721 1815 2957 2994 3065 3099", "to_the_nearest_spectators_Å": ["H8–H(l) 1.91", "H3–H(l) 2.01", "H3–H(l) 2.13"]}}, "notes": ["In RPBE the reactant lies above the free molecule at this structure, so barriers and rates from that state mean little there."], "run_times": ["a search for a fragment's layers with the learned potential PET-MAD (186 atoms): 5,794 s on 16 vCPUs (AMD EPYC).", "anneals by molecular dynamics, and relaxations with a learned potential, and not DFT (150 atoms): 97 s on one shared H100.", "relaxations with a learned potential, and not DFT (150 atoms): 2 s on one shared H100.", "rev-vdW-DF2 relaxation of a slab in our DFT code, 5 runs (150 atoms): 252 to 909 s each on 16 vCPUs (AMD EPYC, Intel Xeon).", "rev-vdW-DF2 single point on a slab in our DFT code, with a search for lower electronic states, 3 runs (150 to 163 atoms): 92 to 491 s each on 16 vCPUs (AMD EPYC, Intel Xeon).", "a search for a fragment's poses with the learned potential PET-MAD (109 atoms): 1,769 s on 16 vCPUs (AMD EPYC).", "a search for a step's saddles with the learned potential PET-MAD, 2 runs (109 to 163 atoms): 1,468 to 3,436 s each on 16 vCPUs (AMD EPYC, Intel Xeon).", "a search for a fragment's poses among spectators with the learned potential PET-MAD (163 atoms): 3,617 s on 16 vCPUs (Intel Xeon).", "rev-vdW-DF2 search for a saddle and its ends in our DFT code, with the learned potential PET-MAD choosing the steps (163 atoms): 1,352 s on 16 vCPUs (AMD EPYC).", "r²SCAN+rVV10 single point on a slab in our DFT code, with a search for lower electronic states, 2 runs (150 to 163 atoms): 163 to 444 s each on 16 vCPUs (AMD EPYC, Intel Xeon).", "optB88-vdW single point on a slab in our DFT code, with a search for lower electronic states, 2 runs (150 to 163 atoms): 40 to 92 s each on 16 vCPUs (AMD EPYC, Intel Xeon).", "RPBE single point on a slab in our DFT code, with a search for lower electronic states, 2 runs (150 to 163 atoms): 39 to 127 s each on 16 vCPUs (AMD EPYC, Intel Xeon).", "rev-vdW-DF2 force constants of an adsorbate by finite differences in our DFT code, 3 runs (163 atoms): 929 to 2,007 s each on 16 vCPUs (Intel Xeon)."]}